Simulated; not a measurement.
{"series": "Binding of SO₄²⁻, to give Cu(I) with n × sulfate, at a net charge of +1 − 2n", "what_changes": "the number of ligands, n", "about": "These values are gathered from the members' own records, and the series may have further members that aren't given here. A pair of members is compared in the methods that have both. The methods disagree on it if two put it in opposite orders, each by more than any stated margin, and it's otherwise too close to tell if one is within that margin. Signs are counted likewise. A percentage is null where the mean size is within the margin. Agreement between methods doesn't show that they're right.", "quantities": [{"quantity": "log₁₀ K of binding, with 12 outer waters", "methods_and_checks": ["Single points in def2-TZVPD and SMD water, with any CCSD(T) in a local approximation (DLPNO) and near its basis limit, on B3LYP-D4's structures and vibrations of the lowest forms that a learned potential proposed, at 25 °C. Any CCSD(T) has ωB97M-V's outer waters. All methods share their arrangements, which scatter by about 6 kJ/mol a solute, so small differences between members may be chance. Against 553 binding constants that were measured, or follow from measured constants, ωB97M-V's values with 12 outer waters were 2.5 powers of ten off on average (50% of their mean size), with a mean error of +1.8. The other methods' average misses were: PBE0-D3(BJ) 3.3, r²SCAN-D4 2.9, CCSD(T) 2.5 (on 131). Between like-charged cases that differ only in the ion or the ligand, the 2741 changes were off by 67% of their measured mean size, and 92% of the 1754 of a power of ten or more had the right sign. Within one oxidation state, the 2708 changes were off by 67% of their measured mean size, and 92% of the 1736 of a power of ten or more had the right sign. The check of ωB97M-V, whose marks were 2 powers of ten, 50% and 85%, was missed."], "members": [{"member": "n = 1", "note": "[Cu(H₂O)₄]⁺ + SO₄²⁻ ⇌ [Cu(SO₄)(H₂O)₂]⁻ + 2 H₂O.", "ωB97M-V": 2.3, "PBE0-D3(BJ)": 4.1, "r²SCAN-D4": 3.7}, {"member": "n = 2", "note": "[Cu(SO₄)(H₂O)₂]⁻ + SO₄²⁻ ⇌ [Cu(SO₄)₂]³⁻ + 2 H₂O.", "ωB97M-V": -3.0, "PBE0-D3(BJ)": -2.0, "r²SCAN-D4": -3.3}], "agreement": {"margin": 0.5, "all methods": {"on_each_member's_sign": {"agree": 2, "disagree": 0}, "on_each_pair's_order": {"agree": 1, "disagree": 0}}, "PBE0-D3(BJ) against ωB97M-V": {"on_each_member's_sign": {"agree": 2, "disagree": 0}, "on_each_pair's_order": {"agree": 1, "disagree": 0}, "mean_difference": 1.4, "mean_absolute_difference_as_percent_of_the_mean_size": 52.8, "mean_absolute_difference_in_changes_between_members_as_percent_of_their_mean_size": 15.1}, "r²SCAN-D4 against ωB97M-V": {"on_each_member's_sign": {"agree": 2, "disagree": 0}, "on_each_pair's_order": {"agree": 1, "disagree": 0}, "mean_difference": 0.55, "mean_absolute_difference_as_percent_of_the_mean_size": 32.1, "mean_absolute_difference_in_changes_between_members_as_percent_of_their_mean_size": 32.1}}}, {"quantity": "log₁₀ K of binding, with no outer waters", "methods_and_checks": ["Single points in def2-TZVPD and SMD water, with any CCSD(T) in a local approximation (DLPNO) and near its basis limit, on B3LYP-D4's structures and vibrations of the lowest forms that a learned potential proposed, at 25 °C. Each species' form was chosen by ωB97M-V, allowing for outer waters, and so needn't be its lowest without them, or in another method. Against 553 binding constants that were measured, or follow from measured constants, ωB97M-V's values with no outer waters were 9.3 powers of ten off on average (185% of their mean size), with a mean error of +9.3. The other methods' average misses were: PBE0-D3(BJ) 10.0, r²SCAN-D4 10.1, LC-ωPBE-D3(BJ) 10.4, CCSD(T) 9.1 (on 188). Between like-charged cases that differ only in the ion or the ligand, the 2741 changes were off by 121% of their measured mean size, and 93% of the 1754 of a power of ten or more had the right sign. Within one oxidation state, the 2708 changes were off by 120% of their measured mean size, and 93% of the 1736 of a power of ten or more had the right sign. The check of ωB97M-V, whose marks were 2 powers of ten, 50% and 85%, was missed."], "members": [{"member": "n = 1", "note": "[Cu(H₂O)₄]⁺ + SO₄²⁻ ⇌ [Cu(SO₄)(H₂O)₃]⁻ + H₂O.", "ωB97M-V": 6.6, "PBE0-D3(BJ)": 7.5, "r²SCAN-D4": 9.1, "LC-ωPBE-D3(BJ)": 6.8, "CCSD(T)": 7.5}, {"member": "n = 2", "note": "[Cu(SO₄)(H₂O)₃]⁻ + SO₄²⁻ ⇌ [Cu(SO₄)₂]³⁻ + 3 H₂O.", "ωB97M-V": 4.8, "PBE0-D3(BJ)": 5.0, "r²SCAN-D4": 5.0, "LC-ωPBE-D3(BJ)": 6.2}], "agreement": {"margin": 0.5, "all methods": {"on_each_member's_sign": {"agree": 2, "disagree": 0}, "on_each_pair's_order": {"agree": 1, "disagree": 0}}, "PBE0-D3(BJ) against ωB97M-V": {"on_each_member's_sign": {"agree": 2, "disagree": 0}, "on_each_pair's_order": {"agree": 1, "disagree": 0}, "mean_difference": 0.55, "mean_absolute_difference_as_percent_of_the_mean_size": 9.6, "mean_absolute_difference_in_changes_between_members_as_percent_of_their_mean_size": 38.9}, "r²SCAN-D4 against ωB97M-V": {"on_each_member's_sign": {"agree": 2, "disagree": 0}, "on_each_pair's_order": {"agree": 1, "disagree": 0}, "mean_difference": 1.35, "mean_absolute_difference_as_percent_of_the_mean_size": 23.7, "mean_absolute_difference_in_changes_between_members_as_percent_of_their_mean_size": 127.8}, "LC-ωPBE-D3(BJ) against ωB97M-V": {"on_each_member's_sign": {"agree": 2, "disagree": 0}, "on_each_pair's_order": {"agree": 1, "disagree": 0}, "mean_difference": 0.8, "mean_absolute_difference_as_percent_of_the_mean_size": 14.0, "mean_absolute_difference_in_changes_between_members_as_percent_of_their_mean_size": 66.7}}}, {"quantity": "the product's shortest bond from the centre to that ligand, in Å", "methods_and_checks": ["B3LYP-D4 in C-PCM water, with no outer waters. Each species' form was chosen by ωB97M-V, allowing for outer waters, and so needn't be its lowest without them, or in another method."], "members": [{"member": "n = 1", "note": "In [Cu(SO₄)(H₂O)₃]⁻.", "B3LYP-D4": 1.998}, {"member": "n = 2", "note": "In [Cu(SO₄)₂]³⁻.", "B3LYP-D4": 1.875}]}]}